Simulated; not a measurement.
{"formula": "BaTiO3", "space_group": "Amm2", "property": "large polarons", "method": {"name": "r²SCAN, by Fröhlich's model and Feynman's solution of it, from the band masses, the Born charges and the vibrations at Γ", "program": "dft", "known_error": "In our tests on six simple semiconductors and halides, the electrons' coupling lay within 20% of the value that follows from measurements in five (listed by Devreese, arXiv:cond-mat/0004497) and was half of it in CuCl (whose measured phonon we took from memory), and holes, edges of d or f bands and compounds of Pb, Bi or Po weren't tested."}, "notes": ["The remaining notes are on the crystal's structure and ground state.", "The gap in r²SCAN is typically 20 to 30% too narrow, by our tests."], "caution": "Some of these results are doubtful; see the notes after them.", "structure": {"cell": {"a": 3.963, "b": 5.716, "c": 5.749}, "sites": [["Ba", "2a", 0, 0, 0], ["Ti", "2b", 0.5, 0, 0.4844], ["O", "2a", 0, 0, 0.5181], ["O", "4e", 0.5, 0.243, 0.2713]], "relaxed_in": "r²SCAN", "starting_structure": "a measured one from the Crystallography Open Database"}, "values": {"electron_frohlich_coupling": null, "electron_polaron_binding_meV": null, "electron_polaron_mass_m_e": null, "hole_frohlich_coupling": null, "hole_polaron_binding_meV": null, "hole_polaron_mass_m_e": null, "mean_longitudinal_polar_phonon_meV": null}, "ground_state": {"method": "r²SCAN", "program": "dft", "energy_above_hull_meV_per_atom": 0, "magnetic_order": "none"}, "notes_on_the_results": {"notes": ["A vibration at Γ is imaginary, at 74i cm⁻¹, so the crystal would distort. That vibration's kinetic energy is 53% O and 47% Ti. The model can't be solved with that vibration. ε∞, which doesn't depend on the vibrations, is 5.29."]}, "run_times": {"this_property": ["r²SCAN DFPT Γ-point phonons, permittivity and Born charges with their ground state (5 atoms, 128 k-points, 128-point k-mesh for the field's response in a reduced basis): 3.0 min on 4 vCPUs (AMD EPYC).", "r²SCAN single point with band energies, 6 runs (5 atoms, 128 k-points): from 3 s (bands at 6 k-points) to 7 s (bands at 20 k-points) on 4 vCPUs (AMD EPYC), summing to 33 s.", "Together these used 14 vCPU-minutes."]}}